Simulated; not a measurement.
{"formula": "Sr2TeS", "space_group": "P6_3/mmc", "property": "effective masses", "method": {"name": "r²SCAN+rVV10 without spin–orbit coupling or phonons, as the bare bands' conductivity masses, averaged over each edge's carriers at 300 K", "program": "The DFT code and BoltzTraP2 26.3.1", "known_error": "In our tests against HSE06 with spin–orbit coupling, r²SCAN's mean masses were 8% off for the electrons of 12 semiconductors and 13% off for the holes of nine, which were mostly too light."}, "notes": ["A carrier's mass is the harmonic mean over directions.", "The distance to the next band is the least at one k-point, among the states within 0.1 eV of the edge.", "Spin–orbit coupling on its heavy atoms can change the masses markedly.", "Spin–orbit coupling splits a degenerate valence top, and can make the holes' density-of-states mass lighter.", "The remaining notes are on the crystal's structure and ground state.", "The gap in r²SCAN+rVV10 is typically 20 to 30% too narrow, by our tests.", "With spin–orbit coupling a gap in r²SCAN+rVV10 is usually too narrow, so it needn't be nearer the real one than the gap without."], "values": {"electron_mass_mₑ": 0.48, "electron_masses_by_direction_mₑ": {"in the ab plane": 0.44, "along c": 0.59}, "electron_density_of_states_mass_mₑ": 1.1, "effective_density_of_conduction_states_at_300_K_per_cm3": 3e+19, "conduction_bottom_at": "M", "distance_to_the_next_conduction_band_eV": 0.43, "hole_mass_mₑ": 0.81, "hole_masses_by_direction_mₑ": {"in the ab plane": 0.67, "along c": 1.4}, "hole_density_of_states_mass_mₑ": 1.3, "effective_density_of_valence_states_at_300_K_per_cm3": 3.6e+19, "valence_top_at": "Γ", "distance_to_the_next_valence_band_eV": 0.0}, "structure": {"cell": {"a": 4.447, "c": 14.952}, "sites": [["Sr", "4f", "1/3", "2/3", 0.6119], ["Te", "2c", "1/3", "2/3", 0.25], ["S", "2a", 0, 0, 0]], "relaxed_in": "r²SCAN+rVV10", "starting_structure": "a calculated one from the Alexandria database"}, "ground_state": {"method": "r²SCAN+rVV10", "program": "dft", "energy_above_hull_meV_per_atom": 63, "magnetic_order": "none"}, "notes_on_the_results": {"notes": ["Two bands meet at the valence top, to within 5 meV."]}, "run_times": {"this_property": ["r²SCAN+rVV10 single point with band energies (8 atoms, 50 k-points, bands at 24 k-points): 11 s on 4 vCPUs (AMD EPYC).", "r²SCAN+rVV10 single point with band energies, 5 runs (8 atoms, 50 k-points): from 6 s (bands at 114 k-points) to 10 s (bands at 320 k-points) on 16 vCPUs (AMD EPYC), summing to 39 s.", "BoltzTraP2, band interpolation and Boltzmann transport (8 atoms, 6 bands, 367 irreducible k-points): 18 s on 4 vCPUs (AMD EPYC).", "Together these used 12 vCPU-minutes."]}}